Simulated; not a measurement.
{"title": "Diffusion of La through Ta₂AlC, by Al vacancies", "series": ["Guests in Ta₂AlC, on the Al site", "La in conducting carbides, on a metal's site"], "method": "Plane-wave PAW DFT in our DFT code, in a neutral periodic cell of the ideal crystal, of fixed size, at 0 K, with no zero-point energy or spin–orbit coupling. The learned potential PET-OMat-S 1.0 proposed starting structures, and gives none of the values. r²SCAN relaxed them with quicker settings: a 2×2×2 k-mesh, a smearing of 0.2 eV, coarser grids, larger cores for a host's late metals, and plane waves that fade out around 390 eV. r²SCAN's energies are single points at those structures, on a 6×6×5 mesh (interpolated from a coarser one) with that cutoff at 390 eV and a search for lower electronic and magnetic states, and are extrapolated from a smearing of 0.1 eV to none. PBEsol, RPBE and optB86b-vdW gave single points on the coarse mesh, with spin only where r²SCAN has moments and with those structures stretched to each one's own lattice, and take r²SCAN's correction for the mesh. Tantalum has 13 valence electrons.", "search": "The potential found 7 forms and tried 40 paths between them. r²SCAN then made 5 relaxations, screened the saddles that could matter by single points, and made 3 climbing-image elastic bands, from bent starts. No saddle's vibrations were calculated. The search allows one vacancy, within 6.1 Å of the guest, and at most one host atom on a wrong site, so it leaves out clusters of vacancies. This is diffusion through the perfect lattice, while in a real film grain boundaries are often much faster.", "definitions": "The migration barrier is the highest saddle of the lowest path found on which the guest can travel without end, over the defect's lowest form. The pair has to travel as a whole, so the vacancy must also get round the guest, or leave it and come back. A binding energy is positive where the two attract. The activation energies are the highest saddle over the lone guest on its site, with and without the cost of making the vacancy, and hold at low temperature while few guests are paired. But where a vacancy costs less than the binding energy, most guests on these sites are paired in equilibrium, so the one with equilibrium vacancies counts from the pair, and equals the migration barrier. Clusters aren't allowed for. A guest that prefers another sort of site has to pay that difference too. A removed host atom joins its own pure element (body-centred cubic Ta; face-centred cubic Al; diamond), so energies for different sites aren't for one equilibrium. A relaxation volume is by how much the defect would swell the crystal at a fixed shape (which the bulk modulus also assumes), and directions are on the conventional cell's three axes.", "known_errors": "Against measurements, the main method's activation energies with equilibrium vacancies, taken at a pure element's chemical potential or midway between the two and not at these records' narrower limits, were 51% off on average (2.25 eV, and at worst 101% too high, for Mo in MoSi₂) for 10 cases in TiC, ZrC, NbC, NiAl, MoSi₂, TiSi₂, CoSi₂ and TiN, and 9 were too high. That misses our mark for the values. The other functionals erred alike. The cell's size and the search's limits explain a part. The rest, which wasn't tested, is probably that real samples are off stoichiometry, and diffuse by clusters of defects or along boundaries. So diffusion in a real film may be many decades faster. The barrier wasn't checked apart from the other terms. In tests, a final mesh 1.6 times as dense moved 9 barriers by 0.01 eV on average (0.4% of their size, and 0.03 eV at most), and 21 vacancies' formation energies by 0.03 eV on average (1.4% of their size, and 0.13 eV at most). Cells of twice the size moved 14 barriers by 0.09 eV on average (3.0% of their size, and 0.39 eV at most), and 12 vacancies' formation energies by 0.07 eV on average (2.3% of their size, and 0.29 eV at most). VASP in our DFT code's place moved 7 barriers by 0.01 eV on average (0.3% of their size, and 0.02 eV at most), and 4 vacancies' formation energies by 0.01 eV on average (0.3% of their size, and 0.02 eV at most). The search can miss a lower path or form. Of 53 routes that a test searched again, twice as hard and with other potentials, 4 ended with a saddle or a resting form over 0.1 eV lower, and 2 with one that much higher, by up to 23% of the barrier. Binding energies are less sure in proportion. The denser mesh moved 7 of them by 0.03 eV on average (9% of their size, and 0.06 eV at most), and the larger cells moved 10 by 0.04 eV (10%, and 0.14 eV at most).", "doubts": ["Some of these results are doubtful; see the notes after them."], "host": {"name": "Ta₂AlC", "structure": "layered MAX phase", "space_group": "P6_3/mmc (194)", "r²SCAN lattice constants, Å": [3.076, 3.076, 13.93], "r²SCAN bulk modulus, GPa": 205, "supercell": "128 sites, at least 12.3 Å from their images", "formation energy, eV per atom": {"r²SCAN": -0.62, "PBEsol": -0.58, "RPBE": -0.56, "optB86b-vdW": -0.57}}, "values": {"migration barrier, eV": {"r²SCAN": 1.29, "PBEsol": 0.88, "RPBE": 1.11, "optB86b-vdW": 1.07}, "vacancy's formation energy, eV": {"against pure Al": {"r²SCAN": 2.94, "PBEsol": 3.01, "RPBE": 2.71, "optB86b-vdW": 2.92}}, "activation energy with equilibrium vacancies, eV": {"against pure Al": {"PBEsol": 3.17, "RPBE": 2.93, "optB86b-vdW": 3.11}}, "binding energy of the lowest pair, eV": {"PBEsol": 0.71, "RPBE": 0.89, "optB86b-vdW": 0.88}, "activation energy at a fixed concentration of vacancies, eV": {"PBEsol": 0.16, "RPBE": 0.22}, "r²SCAN binding energy of a pair 5.33 Å apart, partly with the quicker settings, eV": 0.05, "the path's highest hop that moves the guest": {"in which": "the guest moves 1.23 Å", "its top over the lowest pair, eV": {"r²SCAN": 0.24, "PBEsol": 0.04, "RPBE": 0.27, "optB86b-vdW": 0.25}}, "directions": "That barrier is for travel within the (0 0 1) plane or any equivalent. No way in all three dimensions was established. A vacancy that goes further than 6.1 Å from the guest wasn't tried, and might open more directions at that barrier."}, "rates": {"about": "Each is log₁₀ of a rate in s⁻¹, as ν exp(−E/kT) with that functional's energy. ν is 4.8 THz, the frequency in a sine-shaped well of the limiting hop's r²SCAN height, length and mass. That leaves out the entropy and the number of equivalent hops, which can add two or more decades, and an error of 0.1 eV is 0.75 decades at 400 °C.", "one pair's passages over the highest saddle": {"100 °C": {"r²SCAN": -4.7, "PBEsol": 0.8, "RPBE": -2.3, "optB86b-vdW": -1.7}, "400 °C": {"r²SCAN": 3.0, "PBEsol": 6.1, "RPBE": 4.4, "optB86b-vdW": 4.7}, "800 °C": {"r²SCAN": 6.6, "PBEsol": 8.6, "RPBE": 7.5, "optB86b-vdW": 7.7}}}, "the lowest form, in r²SCAN": {"form": "The guest lies off the sites, 0.97 Å from the nearest. Empty or shared sites: Ta (1.0 Å from the guest), Al (1.9 Å from the guest). An atom of Ta (2.8 Å from the guest) stands on a site of Al.", "guest's nearest atoms' distances, Å": {"C": [2.71, 2.72, 2.97], "Ta": [2.8, 3.05, 3.06, 3.27, 3.3, 3.49, 3.51], "Al": [2.98]}, "guest's moment, μB": 0.0, "relaxation volume, Å³": 12.7, "atoms around the guest (x y z from it, Å)": "C -1.29 1.05 2.13; C 0.28 -1.66 2.13; Ta 0.31 2.40 -1.42; C 1.83 1.03 2.10; Al 2.43 -1.04 -1.37; Ta -1.26 -2.60 0.98; Ta -2.89 0.18 0.99; Ta -1.30 2.85 0.96; Ta 1.84 -2.57 0.94; Ta 1.85 2.81 0.94"}, "the highest saddle, in r²SCAN": {"on a hop in which": "an atom of Al moves 2.91 Å", "guest's nearest atoms' distances, Å": {"Ta": [2.75, 2.75, 3.0, 3.0, 3.15, 3.15], "Al": [3.06, 3.1, 3.14, 3.28, 3.31, 3.43]}, "guest's moment, μB": 0.0, "relaxation volume, Å³": 14.3, "atoms around the guest (x y z from it, Å)": "Ta -1.33 0.55 2.34; Ta -1.33 0.55 -2.34; Ta 1.82 0.56 -2.32; Ta 1.82 0.56 2.32; Al -3.04 -0.29 0.00; Al 1.87 2.47 0.00; Al -1.29 2.87 0.00; Ta 0.24 -2.13 2.30; Ta 0.24 -2.13 -2.30; Al -1.24 -3.04 0.00; Al 3.30 -0.24 0.00; Al 1.72 -2.96 0.00"}, "path": {"about": "Energies here are r²SCAN's with the quicker settings, over form A, which is the lowest with the final ones. These hops can be repeated without end, and each round advances the guest by 2.66 Å along [2 1 0] on average.", "forms": {"A": {"energy, eV": 0.0, "form": "The guest lies off the sites, 0.97 Å from the nearest. Empty or shared sites: Ta (1.0 Å from the guest), Al (1.9 Å from the guest). An atom of Ta (2.8 Å from the guest) stands on a site of Al."}, "B": {"energy, eV": 0.13, "form": "The guest lies off the sites, 0.94 Å from the nearest. Empty sites: Al (0.9 Å from the guest), Al (2.2 Å from the guest)."}, "C": {"energy, eV": 1.14, "form": "The guest is on a site of Al, 0.16 Å from its centre. Empty site: Al (5.2 Å from the guest)."}}, "hops": [{"from": "B", "to": "C", "in which": "an atom of Al moves 2.91 Å", "top, eV": 1.21}, {"from": "C", "to": "B", "in which": "an atom of Al moves 2.91 Å", "top, eV": 1.21}, {"from": "B", "to": "B", "in which": "an atom of Al moves 3.9 Å", "top, eV": 1.18}, {"from": "B", "to": "B", "in which": "the guest moves 1.23 Å", "top, eV": 0.22}]}, "notes_on_the_results": {"doubts": ["A host atom's hop limits the path, and atoms can take wrong sites well under its top. Cycles with two host atoms on wrong sites weren't tried, so the barrier is an upper bound.", "The host's atoms are arranged otherwise in the lowest pair than round the lone vacancy. The other methods take r²SCAN's choice for each, which may itself make their binding energies differ."]}, "run_times": ["r²SCAN relaxation of the perfect supercell, in our DFT code (128 atoms): 80 s on 16 vCPUs (AMD EPYC).", "r²SCAN single points at the full cutoff, on the fine mesh with a search for lower electronic states, and on the coarse mesh, in our DFT code, 2 runs (127 to 128 atoms): 468 to 488 s each on 32 vCPUs (AMD EPYC).", "single points in PBEsol, RPBE, optB86b-vdW, in our DFT code, 2 runs (127 to 128 atoms): 179 to 204 s each on 8 vCPUs (AMD EPYC, Intel Xeon).", "relaxations of a reference crystal or molecule in each functional, in our DFT code, 10 runs (1 to 8 atoms): 4 to 43 s each on 8 vCPUs (AMD EPYC, Intel Xeon).", "a search for forms and paths with the learned potential PET-OMat-S 1.0, which only proposes structures (127 atoms): 387 s on 8 vCPUs (Intel Xeon).", "a stretch of the search for the lowest path, which is many r²SCAN relaxations and elastic bands, in our DFT code (127 atoms): 94 s on one H100.", "r²SCAN single points at the full cutoff, on the fine mesh with a search for lower electronic states, and on the coarse mesh, in our DFT code, 5 runs (127 to 128 atoms): 34 to 52 s each on one H100.", "single points in PBEsol, RPBE, optB86b-vdW, in our DFT code, 2 runs (127 to 128 atoms): 11 to 30 s each on one H100.", "a search for single sites' forms with the learned potential PET-OMat-S 1.0, which only proposes structures, 2 runs (127 to 128 atoms): 68 to 206 s each on 4 vCPUs (AMD EPYC, Intel Xeon).", "r²SCAN relaxations of one site, in our DFT code, 2 runs (127 to 128 atoms): 107 to 257 s each on 8 vCPUs (AMD EPYC, AMD EPYC 9755)."]}